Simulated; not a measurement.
{"formula": "Hf5Ge2Sb2", "space_group": "Cmce", "property": "relaxed structure and formation energy", "method": {"name": "r²SCAN", "program": "dft", "known_error": "On compounds other than oxides and halides in our tests, it missed measured formation enthalpies by 0.06 eV per atom and volumes by 1.6% on average. Its competing phases and elements may have used any of our builds. Put on one zero, their energies agreed within 0.13 meV per atom in nine of ten, but about one magnetic run in fifty ended in another state."}, "notes": ["A learned potential took the relaxation's first steps, and DFT finished it. No distortion of lower symmetry was looked for, except any that an order of spins or orbitals brings, so the crystal may be unstable against one.", "The values with spin–orbit coupling rest on a further run, with no atom moved. All the others leave it out.", "The hull is built from a list of measured and predicted phases of these elements, in the same method. Most of those were relaxed by a learned potential and then loosely by DFT, which in a few left the potential's cell as it was.", "In our tests the cohesive energies of 22 transition metals missed by 0.4 eV per atom on average, and a compound carries its elements' errors in proportion.", "The states at the Fermi level are averaged over about 0.1 eV.", "A label such as Hf1 counts that element's sites, in the structure's order.", "The formation energy is relative to hcp Hf, diamond Ge and rhombohedral Sb.", "Our list of phases has no other structure of this formula, so none was compared."], "values": {"formation_energy_eV_per_atom": -0.688, "energy_above_hull_meV_per_atom": 11, "cohesive_energy_eV_per_atom": 5.65, "band_gap_eV": 0.0, "states_at_fermi_level_per_eV_per_atom": 0.37, "unenhanced_sommerfeld_coefficient_mJ_per_K2_per_mol_of_atoms": 0.88, "density_g_per_cm3": 11.46, "volume_Å3_per_atom": 20.63, "magnetic_order": "none", "formation_energy_with_spin_orbit_eV_per_atom": -0.692, "band_gap_with_spin_orbit_eV": 0.0, "states_at_fermi_level_with_spin_orbit_per_eV_per_atom": 0.35, "dimensions_of_bonding": 3, "is_polar": false, "nearest_neighbours_Å": {"Ge–Ge": 2.73, "Hf–Ge": 2.75, "Hf–Sb": 2.89}, "neighbours": {"Hf1": "4 Ge (2 at 2.83 and 2 at 2.84 Å), 2 Sb at 2.90 Å and 8 Hf (4 at 3.23 and 4 at 3.27 Å)", "Hf2": "3 Ge (1 at 2.75 and 2 at 2.80 Å), 3 Sb (1 at 2.89, 1 at 2.91 and 1 at 2.97 Å) and 5 Hf at 3.23 to 3.69 Å", "Ge": "1 Ge at 2.73 Å and 8 Hf at 2.75 to 2.84 Å", "Sb": "7 Hf at 2.89 to 2.97 Å"}, "shortest_distances_of_other_pairs_Å": {"Sb–Sb": 3.82}, "lowest_mixture_of_other_formulas": [{"formula": "Hf3Ge2", "space_group": "P4/mbm", "share_of_atoms": 0.556, "formation_energy_eV_per_atom": -0.759, "structure_is_from": "the Materials Project"}, {"formula": "HfSb", "space_group": "Cmcm", "share_of_atoms": 0.444, "formation_energy_eV_per_atom": -0.624, "structure_is_from": "the Materials Project"}], "energy_above_that_mixture_meV_per_atom": 11}, "structure": {"cell": {"a": 14.078, "b": 7.289, "c": 7.237}, "sites": [["Hf", "4a", 0, 0, 0], ["Hf", "16g", 0.1265, 0.1605, 0.3349], ["Ge", "8f", 0, 0.1339, 0.6318], ["Sb", "8d", 0.2061, 0, 0]], "relaxed_in": "r²SCAN", "before_relaxation": {"source": "a calculated one from the Alexandria database", "space_group": "Cmce", "cell": {"a": 14.167, "b": 7.313, "c": 7.262}, "sites": [["Hf", "4a", 0, 0, 0], ["Hf", "16g", 0.1265, 0.1611, 0.3345], ["Ge", "8f", 0, 0.134, 0.6318], ["Sb", "8d", 0.2064, 0, 0]]}}, "notes_on_the_results": {"notes": ["The relaxed crystal is itself among the listed phases, one from Alexandria.", "No lower state came from starting with parallel spins."]}, "run_times": {"relaxation_and_ground_state": ["The learned potential PET-MAD, first guess at the structure, which DFT may not use (18 atoms): 12 s on 4 vCPUs (Intel Xeon).", "r²SCAN single point, 4 runs (18 atoms): from 29 s (96 k-points, light settings) to 67 s (96 k-points, spin-polarised, light settings) on 4 vCPUs (Intel Xeon), summing to 2.8 min.", "r²SCAN single point (18 atoms, 256 k-points): 21 s on 16 vCPUs (Intel Xeon).", "r²SCAN relaxation (18 atoms, 120 k-points, 6 steps): 4 s on one H100 GPU.", "r²SCAN single point with band energies (18 atoms, 128 k-points, bands at 127 k-points): 3 s on one H100 GPU.", "r²SCAN single point with density of states (18 atoms, 48 k-points, 384-point k-mesh for the density of states): 87 s on 4 vCPUs (Intel Xeon Platinum 8488C).", "r²SCAN+SOC single point with density of states (18 atoms, 48 k-points, 384-point k-mesh for the density of states): 73 s on 16 vCPUs (AMD EPYC).", "Together these used 43 vCPU-minutes and 8 s of an H100."]}}